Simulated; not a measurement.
{"formula": "CaAg3O(PO4)3", "space_group": "P2_1/m", "property": "electric field gradients and quadrupole couplings", "method": {"name": "r²SCAN", "program": "dft", "known_error": "In our tests on 74 crystals, none a known magnet or with a U, 83 quadrupole couplings lay typically 10% from the measured ones, but small ones can be far off, and in four salts with nearly degenerate d orbitals Fe's Mössbauer splittings were mostly 1.6 to 3 times too large."}, "notes": ["The gradients are for atoms at rest. Vzz is the tensor's principal value of largest size. A coupling is the size of eQVzz/h, for the isotope's tabulated quadrupole moment Q (Stone, IAEA, INDC(NDS)-0833, 2021). A site's number counts its element's sites in the structure's order.", "The gradients are those of the magnetic state, whose order, uneven filling of the orbitals or slight distortion can give a site a gradient or an asymmetry that the structure's symmetry forbids. Where it makes a site's atoms differ, the largest is given. An NQR line leaves out the hyperfine field of that order, which would split it.", "The remaining notes are on the crystal's structure and ground state.", "Without a U, r²SCAN can turn an insulating oxide or halide with moments into a metal.", "r²SCAN can give a metal moments that are too large, or that the real one lacks, and can choose the wrong order."], "caution": "Some of these results are doubtful; see the notes after them.", "values": {"sites": {"Ag1": {"Vzz_1e21_V_per_m2": -14.4, "asymmetry": 0.5}, "Ag2": {"Vzz_1e21_V_per_m2": -18.5, "asymmetry": 0.31}, "Ag3": {"Vzz_1e21_V_per_m2": -15.9, "asymmetry": 0.65}, "Ca": {"Vzz_1e21_V_per_m2": -2.92, "asymmetry": 0.49, "isotope": "43Ca", "quadrupole_coupling_size_MHz": 2.88, "highest_NQR_line_MHz": 0.602}, "P1": {"Vzz_1e21_V_per_m2": -1.34, "asymmetry": 0.47}, "P2": {"Vzz_1e21_V_per_m2": -3.55, "asymmetry": 0.13}, "P3": {"Vzz_1e21_V_per_m2": -3.36, "asymmetry": 0.13}, "O1": {"Vzz_1e21_V_per_m2": 7.2, "asymmetry": 0.78, "Vzz_axis": "at 13° to its shortest bond (to P)", "isotope": "17O", "quadrupole_coupling_size_MHz": 4.45, "highest_NQR_line_MHz": 1.22}, "O2": {"Vzz_1e21_V_per_m2": 13.7, "asymmetry": 0.69, "Vzz_axis": "at 35° to its shortest bond (to P)", "isotope": "17O", "quadrupole_coupling_size_MHz": 8.5, "highest_NQR_line_MHz": 2.37}, "O3": {"Vzz_1e21_V_per_m2": 9.82, "asymmetry": 0.96, "Vzz_axis": "at 31° to its shortest bond (to P)", "isotope": "17O", "quadrupole_coupling_size_MHz": 6.08, "highest_NQR_line_MHz": 1.62}, "O4": {"Vzz_1e21_V_per_m2": 7.7, "asymmetry": 0.48, "Vzz_axis": "towards a neighbouring P", "isotope": "17O", "quadrupole_coupling_size_MHz": 4.77, "highest_NQR_line_MHz": 1.37}, "O5": {"Vzz_1e21_V_per_m2": -12.8, "asymmetry": 0.61, "Vzz_axis": "along b", "isotope": "17O", "quadrupole_coupling_size_MHz": 7.95, "highest_NQR_line_MHz": 2.24}, "O6": {"Vzz_1e21_V_per_m2": -14.6, "asymmetry": 0.09, "Vzz_axis": "at 73° to its shortest bond (to Ag)", "isotope": "17O", "quadrupole_coupling_size_MHz": 9.05, "highest_NQR_line_MHz": 2.71}, "O7": {"Vzz_1e21_V_per_m2": -6.77, "asymmetry": 0.98, "isotope": "17O", "quadrupole_coupling_size_MHz": 4.19, "highest_NQR_line_MHz": 1.11}, "O8": {"Vzz_1e21_V_per_m2": 10.7, "asymmetry": 0.98, "isotope": "17O", "quadrupole_coupling_size_MHz": 6.61, "highest_NQR_line_MHz": 1.75}, "O9": {"Vzz_1e21_V_per_m2": 11.2, "asymmetry": 0.79, "Vzz_axis": "at 28° to its shortest bond (to P)", "isotope": "17O", "quadrupole_coupling_size_MHz": 6.92, "highest_NQR_line_MHz": 1.9}, "O10": {"Vzz_1e21_V_per_m2": 11.1, "asymmetry": 0.85, "Vzz_axis": "at 35° to its shortest bond (to P)", "isotope": "17O", "quadrupole_coupling_size_MHz": 6.89, "highest_NQR_line_MHz": 1.87}}}, "structure": {"cell": {"a": 7.55, "b": 6.477, "c": 10.642, "beta": 100.67}, "sites": [["Ag", "2a", 0, 0, 0], ["Ag", "2e", 0.2629, 0.25, 0.5921], ["Ag", "2e", 0.7233, 0.25, 0.7489], ["Ca", "2e", 0.7029, 0.25, 0.188], ["P", "2e", 0.2053, 0.25, 0.2761], ["P", "2e", 0.3236, 0.25, 0.9072], ["P", "2e", 0.762, 0.25, 0.4895], ["O", "2e", 0.0228, 0.25, 0.1877], ["O", "2e", 0.1475, 0.25, 0.4086], ["O", "2e", 0.3961, 0.25, 0.7792], ["O", "2e", 0.477, 0.25, 0.0173], ["O", "2e", 0.6, 0.25, 0.5629], ["O", "2e", 0.8561, 0.25, 0.9306], ["O", "2e", 0.928, 0.25, 0.5925], ["O", "4f", 0.2014, 0.0561, 0.9002], ["O", "4f", 0.2598, 0.5689, 0.6086], ["O", "4f", 0.3242, 0.0659, 0.2514]], "relaxed_in": "r²SCAN", "starting_structure": "a calculated one from the Materials Project"}, "ground_state": {"method": "r²SCAN", "program": "dft", "energy_above_hull_meV_per_atom": 102, "magnetic_order": "ferromagnetic", "kind_of_order_is_decided_in_this_method": false}, "notes_on_the_results": {"notes": ["By Löwdin's projections, O2's p orbital along the axis of Vzz holds 1.45 electrons, and the two across it 1.77 each on average; O5's p orbital along the axis of Vzz holds 1.86 electrons, and the two across it 1.56 each on average; O6's p orbital along the axis of Vzz holds 1.83 electrons, and the two across it 1.50 each on average. These counts move charge from anions to cations, so they compare only between sites with like neighbours, and to about 0.03 electron. In our tests such counts followed large changes of a gradient, but not always those of about 10%.", "At Ag1, Ag2, Ag3, Ca, P1, P2 and P3, a coarser mesh of k-points may change the gradient by up to a quarter, or by 0.04 × 10²¹ V/m² where it is small.", "Where the asymmetry is near 1, Vzz's sign and axis say little."]}, "run_times": {"this_property": ["r²SCAN single point with electric field gradients, 2 runs (40 atoms, spin-polarised): 69 s (120 k-points) and 2.2 min (210 k-points) on 16 vCPUs (AMD EPYC).", "r²SCAN single point (40 atoms, 200 k-points, spin-polarised): 4.2 min on 16 vCPUs (Intel Xeon).", "Together these used 2.0 vCPU-hours."]}}